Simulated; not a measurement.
{"formula": "SrNi4GeP2", "space_group": "P4/mmm", "property": "plasma frequency and Fermi velocity", "method": {"name": "r²SCAN", "program": "The DFT code and BoltzTraP2 26.3.1", "known_error": "In our tests on 28 metals, its plasma frequencies missed the measured ones by 13% in the median and were mostly too high, most of all in the magnets Fe and FeSn, at 1.7 and 2.6 times the measured."}, "notes": ["BoltzTraP2 interpolated the bands from 400 irreducible k-points. The sums over the Fermi surface are at 300 K, without spin–orbit coupling. The plasma frequency is Drude's, unscreened. All electrons are taken to have one mean free path λ, which isn't calculated. Correlations that make electrons heavier are left out."], "structure": {"cell": {"a": 3.771, "c": 8.749}, "sites": [["Sr", "1a", 0, 0, 0], ["Ni", "4i", 0, 0.5, 0.3349], ["Ge", "1b", 0, 0, 0.5], ["P", "2h", 0.5, 0.5, 0.2047]], "relaxed_in": "r²SCAN", "starting_structure": "a calculated one from the Alexandria database"}, "values": {"plasma_frequency_eV": 4.29, "rms_fermi_velocity_1e5_m_per_s": 4.1, "resistivity_times_mean_free_path_1e-16_ohm_m2": 11.3, "lowest_plasma_frequency_eV": 2.44, "highest_plasma_frequency_eV": 4.96, "resistivity_times_mean_free_path_along_best_axis_1e-16_ohm_m2": 8.49, "resistivity_times_mean_free_path_along_worst_axis_1e-16_ohm_m2": 34.3}, "ground_state": {"method": "r²SCAN", "program": "dft", "energy_above_hull_meV_per_atom": 78, "magnetic_order": "none"}, "notes_on_the_results": {"notes": ["The plasma frequency is 4.96 eV in the ab plane and 2.44 along c, with a root mean square of 4.29. On their own k-mesh, these sums have 0.65 states per eV and atom at the Fermi level.", "The resistivity times λ is 8.49 × 10⁻¹⁶ Ω m² in the ab plane and 34.3 along c, with a harmonic mean of 11.3."]}, "run_times": {"this_property": ["r²SCAN single point with band energies, 2 runs (8 atoms, 384 k-points): 12 s (bands at 72 k-points) and 13 s (bands at 165 k-points) on 4 vCPUs (AMD EPYC).", "r²SCAN single point with band energies, 3 runs (8 atoms, 384 k-points): from 8 s (bands at 400 k-points) to 16 s (bands at 320 k-points) on 16 vCPUs (Intel Xeon), summing to 39 s.", "BoltzTraP2, band interpolation and Boltzmann transport, 3 runs (8 atoms, 7 bands): from 6 s (72 irreducible k-points) to 7 s (165 irreducible k-points) on 4 vCPUs (Intel Xeon), summing to 19 s.", "Together these used 13 vCPU-minutes."]}}